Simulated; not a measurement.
{"formula": "Nd2Pt2O7", "space_group": "Fd-3m", "property": "Seebeck coefficient against doping and temperature", "of": {"carriers": "electrons"}, "method": {"name": "Boltzmann equation at a constant relaxation time, on HSE06's bands without spin–orbit coupling, as our own script fitted them to its levels and r²SCAN's", "program": "Our DFT code and BoltzTraP2 26.3.1", "known_error": "In our only tests with gaps over 1 eV in r²SCAN, on three oxides and TiCoSb, whose gaps reach 2.2 eV, it fell short of all 14 measured coefficients, typically by a third. Those tests were with spin–orbit coupling."}, "notes": ["BoltzTraP2 interpolated the bands from 42 k-points that symmetry leaves distinct, and misses further points near the edges by about 3 meV.", "Each mass is that of one parabolic band with as many electrons and the same conductivity or Seebeck coefficient.", "While one sign of carrier conducts, the coefficient depends on how the relaxation time changes with energy, and not on its length. The second set of values has scattering in proportion to the density of states, which in doped crystals missed measurements by more, nearly always falling short, and sometimes had the wrong sign.", "The highest power factor is sought among the dopings of 10¹⁷ to 10²¹ per cm³ that give the coefficient the carriers' own sign, and leave the Fermi level within 0.5 eV of the gap.", "Doping only moves the Fermi level in the static crystal's bands, which is crude at 10²¹ per cm³. Phonon drag and polarons are left out, and whether the crystal can be so doped or so heated isn't calculated.", "The remaining notes are on the crystal's structure and ground state.", "Nd is calculated as trivalent, with its 4f electrons held in the core, so their moment and levels are left out. Its PAW file is pslibrary's, regenerated with an added f projector that was set by agreement with VASP.", "In our tests on compounds of Rh, Ir, Pd, Pt or Au with oxygen or a halogen, the gap in r²SCAN was typically 30 to 50% narrower than HSE06's, which may itself be too wide.", "The ground state's values with spin–orbit coupling are our DFT code's without it, plus the changes that VASP finds in r²SCAN, since our DFT code can't add it with our PAW files that hold 4f electrons in the core."], "values": {"net_doping_per_cm3": [1e+18, 1e+19, 1e+20, 1e+21], "seebeck_coefficient_microvolt_per_K": {"300 K": [-542, -346, -161, -43], "600 K": [-631, -433, -240, -83], "900 K": [-683, -485, -290, -116]}, "seebeck_coefficient_with_scattering_by_density_of_states_microvolt_per_K": {"300 K": [-492, -297, -122, -19], "600 K": [-580, -382, -192, -39], "900 K": [-628, -430, -235, -61]}, "conductivity_over_relaxation_time_1e18_per_ohm_m_s": {"300 K": [0.03, 0.3, 3.0, 26], "600 K": [0.029, 0.29, 2.8, 24], "900 K": [0.026, 0.26, 2.6, 22]}, "fermi_level_above_the_conduction_band_bottom_eV": {"300 K": [-0.1, -0.04, 0.04, 0.23], "600 K": [-0.25, -0.13, 0.0, 0.22], "900 K": [-0.43, -0.25, -0.06, 0.19]}, "conductivity_mass_in_electron_masses": {"300 K": [0.93, 0.93, 0.94, 1.1], "600 K": [0.98, 0.98, 1.0, 1.2], "900 K": [1.1, 1.1, 1.1, 1.3]}, "seebeck_mass_in_electron_masses": {"300 K": [1.5, 1.5, 1.5, 1.5], "600 K": [1.5, 1.5, 1.5, 1.4], "900 K": [1.4, 1.4, 1.4, 1.4]}, "highest_power_factor_over_relaxation_time_1e10_W_per_m_K2_s": {"300 K": 7.9, "600 K": 20, "900 K": 32}, "doping_at_that_power_factor_per_cm3": {"300 K": 1e+20, "600 K": 4e+20, "900 K": 5e+20}, "seebeck_coefficient_at_that_power_factor_microvolt_per_K": {"300 K": -137, "600 K": -145, "900 K": -157}, "gap_of_these_bands_eV": 2.67}, "structure": {"origin_choice": 2, "cell": {"a": 10.428}, "sites": [["Nd", "16c", 0, 0, 0], ["Pt", "16d", 0.5, 0.5, 0.5], ["O", "8a", 0.125, 0.125, 0.125], ["O", "48f", 0.4161, 0.125, 0.125]], "relaxed_in": "r²SCAN", "starting_structure": "a measured one from the Crystallography Open Database"}, "ground_state": {"method": "r²SCAN", "program": "our DFT code", "energy_above_hull_meV_per_atom": 0, "magnetic_order_without_4f_moments": "none"}, "notes_on_the_results": {"notes": ["The bands are r²SCAN's, corrected by a fit to HSE06's own levels at 34 k-points. Near the edges the fit misses a point that is left out of it by about 2 meV, on average.", "The bands have a gap of 2.67 eV, against a gap of 1.38 eV in r²SCAN. The 4f electrons of Nd are held in the core. That leaves out their moments, which would scatter the carriers, and their levels, which may lie in the gap and trap them.", "Within 0.3 eV of their bottom, the conduction bands have minima at Γ (one valley, shared by 2 bands).", "These bands leave out spin–orbit coupling, which our DFT code can't give with the PAW files that we made to hold 4f in the core. It would change the coefficient wherever it splits or moves a band's edge, and may well split the electrons', which several bands share. In VASP's r²SCAN, the bands have a gap of 1.30 eV with it, and a gap of 1.38 eV without."]}, "run_times": {"this_property": ["Our DFT code, r²SCAN single point with band energies, 3 runs (22 atoms, 3×3×3 k-mesh): from 9 s (bands at 3 k-points) to 16 s (bands at 10 k-points) on 4 vCPUs (Intel Xeon), summing to 39 s.", "Our DFT code, r²SCAN single point with band energies (22 atoms, 3×3×3 k-mesh, bands at 61 k-points): 15 s on 16 vCPUs (Intel Xeon).", "Gaussian-process model of a hybrid's correction to the bands, 3 runs: 1 s each on 4 vCPUs (Intel Xeon), summing to 3 s.", "Our DFT code, HSE06 single point with band energies, 2 runs (22 atoms, 16 k-points, light settings): 2.0 min (bands at 13 k-points) and 4.7 min (bands at 18 k-points) on 16 vCPUs.", "BoltzTraP2, band interpolation and Boltzmann transport (22 atoms, 17 bands, 42 irreducible k-points): 5 s on 4 vCPUs (Intel Xeon).", "BoltzTraP2, band interpolation and search for valleys (22 atoms, 17 bands, 42 irreducible k-points): 2 s on 4 vCPUs (Intel Xeon).", "Together these used 1.9 vCPU-hours."]}}